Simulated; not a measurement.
{"formula": "Mg3W2Al18", "space_group": "Fd-3m", "property": "surface energy and work function", "of": {"face": "(1 1 1)", "terminations": ["3 Al, with 3 Al at 0.23 Å and Mg at 0.91 Å beneath it as cut", "6 Al, with 3 Al at 1.34 Å beneath it as cut"]}, "method": {"name": "r²SCAN on a slab", "program": "dft", "known_error": "In our r²SCAN tests, work functions were 0.2 eV too low on average and up to 0.7 (37 faces of 16 crystals), and five elements' mean surface energies within 21% of measurement; compounds' are untested."}, "notes": ["The surface stress is rough: in our test on one face of a metal, it went from 0.8 to 1.9 N/m with the mesh and the thickness.", "The cut breaks 32.6 Al–Al (2.73 to 2.97 Å), 13.0 Mg–Al (3.11 to 3.20 Å), 6.5 W–Al (2.59 to 2.84 Å) and 1.1 Mg–Mg (3.16 Å) bonds per nm², for the two new faces together.", "The slab's two sides differ, so its energy and stress are their means, and any pair of numbers is in the order of the terminations.", "The slab is bare and stoichiometric. A learned potential (PET-OMat) chose its cut and starting positions, from which r²SCAN relaxed it, with its middle held. A reconstruction may have been missed, and no other thickness was tried.", "The values leave out spin–orbit coupling."], "values": {"mean_surface_energy_J_per_m2": 1.11, "work_function_eV": [4.43, 4.06], "mean_tensile_surface_stress_averaged_over_directions_N_per_m": 1.8, "outer_atoms_move_out_from_slab_middle_A": [{"Al": 0.2}, {"Al": -0.19}]}, "structure": {"origin_choice": 2, "cell": {"a": 14.577}, "sites": [["Mg", "8a", 0.125, 0.125, 0.125], ["Mg", "16c", 0, 0, 0], ["W", "16d", 0.5, 0.5, 0.5], ["Al", "48f", 0.4829, 0.125, 0.125], ["Al", "96g", 0.0588, 0.0588, 0.3235]], "relaxed_in": "r²SCAN", "starting_structure": "a calculated one from the Materials Project", "slab": {"atoms": 92, "thickness_A": 16.8, "surface_cell": {"a": 10.31, "b": 10.31, "gamma": 120.0}}}, "ground_state": {"method": "r²SCAN", "program": "dft", "energy_above_hull_meV_per_atom": 0, "magnetic_order": "none"}, "notes_on_the_results": {"notes": ["Another cut of this face gives 1.08 J/m², as the mean of its two sides."]}, "run_times": {"this_property": ["The learned potential PET-OMat, first guess at the structure, which DFT may not use (46 atoms): 11 s on 4 vCPUs (Intel Xeon).", "The learned potential PET-OMat, screening and relaxations of candidate slabs, 4 runs: from 67 s (at most 112 atoms, 1 face) to 4.3 min (at most 200 atoms, 4 faces) on 16 vCPUs (AMD EPYC), summing to 9.1 min.", "r²SCAN relaxation in a fixed cell, 7 runs (92 atoms, cell with vacuum): from 34 s (16 k-points, 6 steps) to 1.8 min (12 k-points, 7 steps) on 16 vCPUs (AMD EPYC), summing to 8.8 min.", "r²SCAN single point, 10 runs: from 51 s (46 atoms, 288 k-points) to 2.3 min (92 atoms, 24 k-points, cell with vacuum) on 16 vCPUs (AMD EPYC), summing to 14 min.", "Together these used 8.6 vCPU-hours.", "These runs were for 7 cuts of its faces together."]}}